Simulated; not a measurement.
{"formula": "Ba2MgZn4Ge3", "space_group": "P-4m2", "property": "orbital make-up of the electronic states", "method": {"name": "r²SCAN, with Löwdin's projections of the states", "program": "our DFT code", "known_error": "In our tests on 61 crystals, our DFT code and VASP agreed within 0.05 eV on a centre and 1 point on a share nine times in ten, but another choice of orbitals often changes a share by 10 to 60% of itself, and typically moves a centre by 0.1 eV, or by 0.3 for an early metal's d and 0.7 for a metal's p."}, "notes": ["Our DFT code projects the states on free atoms' orbitals, made orthogonal by Löwdin's method, and our own script averages over energy, so counts and shares are approximate.", "A shell's centre is the mean energy of the middle 80% of its filled states, over all its element's atoms, and its marks are the means around their 10% and 90% points. Its count includes its share of the bonds, so a formally empty shell has one too.", "In our tests against measurement (in arXiv:1505.05245 and arXiv:2007.11150), r²SCAN put the d states of Zn and Cd 1.6 to 3.2 eV too high.", "Energies are from the Fermi level, and states are counted down to −17 eV. A shell may have gaps between its marks, so its centre is a mean and needn't be a level. Weight in a distant band can pull a mark far out, and the centre too.", "Densities of states are of both spins, and are converged to about 5%, except beside narrow peaks and in dips. Those at the Fermi level are averaged over about 0.1 eV, so beside a steep edge they take in its tail.", "The rest of the states lies in shells that aren't named, such as most elements' outer s, or in no orbital, as between the atoms. Most metals' empty p shells aren't projected on, so their neighbours' counts and shares take in part of that weight.", "The empty d shell of Ba is projected on for the shares, and not for the counts.", "The d shell of Ba is wide enough to take in part of the neighbours' states, so its weight at the Fermi level can be too high.", "These states are calculated without spin–orbit coupling, which would split Ba 5p."], "values": {"filled_shells": {"Ba 5p": {"electrons_per_atom": 6.0, "centre_eV": -13.52, "lower_mark_eV": -13.7, "upper_mark_eV": -12.6}, "Zn 3d": {"electrons_per_atom": 10.0, "centre_eV": -7.5, "lower_mark_eV": -7.7, "upper_mark_eV": -7.3}, "Ge 4s": {"electrons_per_atom": 1.7, "centre_eV": -8.42, "lower_mark_eV": -9.8, "upper_mark_eV": -3.9}, "Ge 4p": {"electrons_per_atom": 4.1, "centre_eV": -2.49, "lower_mark_eV": -5.8, "upper_mark_eV": -0.8}}, "states_at_the_fermi_level_per_eV_per_atom": 0.28, "mean_states_per_eV_per_atom_in_ranges_from_the_fermi_level": {"−1.5 to 0 eV": 0.4, "−0.3 to 0 eV": 0.3, "0 to 0.3 eV": 0.27, "0 to 1.5 eV": 0.28}, "shares_at_the_fermi_level_percent": {"Ge 4p": 32, "Ba 5d": 29, "Ge 4s": 2, "Zn 3d": 1, "the rest": 35}, "states_at_the_fermi_level_per_eV_per_atom_of_its_element": {"Ba 5d": 0.41, "Zn 3d": 0.009, "Ge 4s": 0.019, "Ge 4p": 0.3}}, "structure": {"cell": {"a": 4.464, "c": 11.136}, "sites": [["Ba", "2g", 0, 0.5, 0.2656], ["Mg", "1a", 0, 0, 0], ["Zn", "1c", 0.5, 0.5, 0.5], ["Zn", "1d", 0, 0, 0.5], ["Zn", "2g", 0, 0.5, 0.8596], ["Ge", "1b", 0.5, 0.5, 0], ["Ge", "2g", 0, 0.5, 0.6261]], "relaxed_in": "r²SCAN", "starting_structure": "a calculated one from the Alexandria database"}, "ground_state": {"method": "r²SCAN", "program": "our DFT code", "energy_above_hull_meV_per_atom": 62, "magnetic_order": "none"}, "notes_on_the_results": {"notes": ["Within 1.5 eV of the Fermi level the density of states, per eV and atom and averaged over about 0.1 eV, is highest (0.61) at the lower end of that range. Within 1.5 eV of the Fermi level it is lowest (0.17) at +0.60 eV."]}, "run_times": {"this_property": ["Our DFT code, r²SCAN single point with density of states, 2 runs (10 atoms, 256 k-points, 1,350-point k-mesh for the density of states): 31 to 35 s each on 16 vCPUs (AMD EPYC).", "Of these, the runs added for the analysis of the shells (methods run: r²SCAN) used 9.3 vCPU-minutes.", "Of these, the runs added for the analysis of the Fermi level (methods run: r²SCAN) used 8.3 vCPU-minutes.", "A calculation may also rest on runs that weren't added for it."]}}